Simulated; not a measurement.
{"formula": "CuSCN", "space_group": "Pbca", "property": "relaxed structure and ground state", "method": {"name": "vdW-DF-cx", "program": "VASP 6.6.1", "in_general": "The crystal is relaxed with density functional theory in VASP, a plane-wave PAW code, using vdW-DF-cx, a nonlocal van der Waals functional, with spin. DFT starts from a learned potential's guess (PET-MAD or PET-OMat) where that lies near the starting structure, and from the starting structure too where the guess goes far. A few collinear magnetic orders are tried wherever a moment survives, and the relaxation keeps the starting symmetry unless such an order lowers it. All this is at 0 K, for perfectly ordered crystals, without zero-point energy, spin–orbit coupling or a Hubbard U. VASP gives the energies, forces and stresses, and our own optimiser moves the atoms and the cell, with the stress corrected for the finite cutoff."}, "values": {"volume_Å3_per_atom": 15.93, "density_g_per_cm3": 3.17, "formation_energy_eV_per_atom": 0.183, "band_gap_eV": 2.32, "least_direct_gap_eV": 2.43, "magnetic_order": "none"}, "structure": {"cell": {"a": 6.543, "b": 10.984, "c": 7.093}, "sites": [["Cu", "8c", 0.1357, 0.1834, 0.1535], ["C", "8c", 0.1387, 0.5783, 0.794], ["N", "8c", 0.1163, 0.0198, 0.2309], ["S", "8c", 0.1748, 0.7175, 0.8822]], "relaxed_in": "vdW-DF-cx", "starting_structure": "a calculated one from the Materials Project", "before_relaxation": {"space_group": "Pbca", "cell": {"a": 6.659, "b": 11.005, "c": 7.223}, "sites": [["Cu", "8c", 0.1363, 0.1841, 0.1561], ["C", "8c", 0.1397, 0.5782, 0.7954], ["N", "8c", 0.118, 0.0194, 0.2319], ["S", "8c", 0.1738, 0.7165, 0.8825]]}}, "notes_on_the_results": {"notes": ["Relaxed CuSCN: space group Pbca, 32 atoms in the primitive cell, 15.93 Å³ per atom, 3.17 g/cm³", "Neighbours: Cu has 1 N at 1.88 Å and 3 S (1 at 2.31 and 2 at 2.32 Å) [CuNS₃ tetrahedron, angles 103 to 116°]. C has 1 N at 1.17 Å and 1 S at 1.67 Å (N–C–S 179°). N has 1 C at 1.17 Å and 1 Cu at 1.88 Å (C–N–Cu 168°). S has 1 C at 1.67 Å and 3 Cu (1 at 2.31 and 2 at 2.32 Å). The shortest Cu–Cu distance is 3.55 Å.", "Formation energy: 0.183 eV per atom, from fcc Cu (space group Fm-3m), graphite (space group P6_3/mmc), N₂ molecules and orthorhombic S₈ (space group Fddd).", "Magnetism: no moments survive from a start with parallel spins.", "Band gap (vdW-DF-cx): 2.32 eV, indirect, from Γ to a point near k = (0, 0.5, 0.41). The least direct gap is 2.43 eV, at Γ. Here k is in the reciprocal axes of the conventional cell."]}, "run_times": {"this_calculation": ["The learned potential PET-MAD, first guess at the structure, which DFT may not use (32 atoms): 11 s on 4 vCPUs (Intel Xeon).", "VASP, vdW-DF-cx single point, 2 runs (32 atoms): 2.6 min (12 k-points, spin-polarised, light settings) and 2.9 min (36 k-points) on 32 vCPUs (AMD EPYC).", "The learned potential PET-OMat, finite-difference Hessian to precondition DFT's relaxation (32 atoms): 10 s on 4 vCPUs (Intel Xeon).", "VASP, vdW-DF-cx relaxation (32 atoms, 12 k-points, 7 steps): 9.1 min on 32 vCPUs (AMD EPYC).", "VASP, vdW-DF-cx single point with band energies (32 atoms, 24 k-points, bands at 67 k-points): 7.5 min on 32 vCPUs (AMD EPYC).", "Together these used 12 vCPU-hours."]}}